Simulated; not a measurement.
{"step": "MoO2Br2* → MoO2Br* + Br*", "covered_by": "Si*, 28 in the cell, or 20.7 a nm²", "face": "Mo₃Si(110)", "about": "Part of a network of reactions for the thermal atomic layer deposition of Mo3Si on itself. The slab was cut from the crystal at rev-vdW-DF2's lattice (a = 4.891 Å), and is 6.7 Å thick, with its lowest 44% of atoms held and Si outermost. In rev-vdW-DF2 it had the lowest surface energy of 15 endings of 5 low-index faces that aren't polar, each in its smallest cell, at chemical potentials midway between those of the film's equilibria with its two neighbouring solids. In rev-vdW-DF2's tests of this slab with Cl, CO and an adatom, a finer k-mesh than the energies' moved an energy of adsorption by up to 0.008 eV (0.5%), a wider cell (where the site was the same) by 0.005 eV (0.3%), and more held layers by 0.05 eV (3.1%), where the percentages are of those energies' mean size.", "method": "Plane-wave PAW DFT in our DFT code. rev-vdW-DF2 made the structures and vibrations, from starts that learned potentials proposed, and r²SCAN+rVV10, optB88-vdW and RPBE are single points on those structures. optB88-vdW is close kin to rev-vdW-DF2, so their agreement shows little. RPBE has no dispersion, so it binds large fragments too weakly, to the slab and to each other. A star marks what is adsorbed. Energies are electronic, with no zero-point energy unless they say so. PET-MAD ran with D3 dispersion. The slab is Mo48Si24, with its lowest 32 atoms held, in a cell of 1.35 nm² by 25 Å, with a dipole correction. Its k-mesh is 2×2 shifted for structures and 3×3 shifted for energies, which are extrapolated from a Gaussian smearing of 0.2 eV. Each energy had a search for lower electronic states. rev-vdW-DF2's also tested for a magnet, and the other methods have spin only where it found one. In a bond or a structure the slab's atoms are marked (s) and the layer's (l), and z is from the slab's highest atom under the layer alone. Atoms count as bonded within 1.22 times the sum of their covalent radii plus 0.1 Å, and hollows of different stacking aren't told apart. Wavenumbers are with the slab held still, so by the reduced mass the stretch of a bond to one of its atoms is too low, by up to about half where that atom is much the lighter. The layer is held still too, so the stretch of a heavy atom's bond to one of its light atoms can be several times too low. The layer serves as the surface. Its atoms stay near their places in the lowest arrangement found in which all touch the slab, and none of the slab's moves by over about 1.8 Å. Each energy is taken against that layer alone. Whatever the equation names is added to the whole layer. Whether such a layer would form, or last at a process's temperature, isn't tested here. Each reactant and product is at its lowest found, in a cell of its own with the whole layer.", "the_layer_alone_in_rev-vdW-DF2": {"copies_by_their_bonds": {"Si to 2 Mo and 2 Si": 8, "Si to 1 Si": 8, "Si to 3 Mo and 3 Si": 4, "Si to 1 Mo": 4, "Si to 3 Mo and 1 Si": 4}, "contacts_of_bonding_length_between_copies": {"Si–Si": 60}}, "search": "The learned potential PET-MAD began 18 scans and 40 guesses with the bonds half made, and refined the lowest. Another search began from a low pose of MoO2Br2* that DFT had relaxed, and DFT also tried pulling that apart. DFT tried only the lowest few paths, and a lower one may exist. Moves between sites are taken to be faster than the step.", "known_errors": ["Against 15 barriers of small molecules on Ru, Rh, Ir and NiAl, derived from measurements (three are those of functionals that match molecular beams, one of them RPBE), the mean absolute error was 0.41 eV (46% of the mean size) in rev-vdW-DF2, 0.50 (55%) in r²SCAN+rVV10, 0.35 (39%) in optB88-vdW and 0.16 (18%) in RPBE. On average rev-vdW-DF2 put the 7 from the gas 0.56 eV (77%) too low, the 5 splittings on the surface 0.29 eV (31%) too low and the 3 recombinations 0.28 eV (22%) too high. In rev-vdW-DF2, 29 differences between them of over 0.2 eV (0.87 on average) were 58% off, and 86% had the right sign. So rev-vdW-DF2 missed our pass mark (0.2 eV and 25%, with differences under 50% off and 85% right in sign). RPBE met it. Trends between faces are barely tested. No measured case had a halogen, a precursor or a large ligand, or was on Mo or a silicide.", "In all 26 whole reactions that were checked against tabulated enthalpies (of metal halides, carbonyls and RuO₄), all four methods put the way from the gaseous precursor to the film too far uphill, by a mean 1.6 to 1.9 eV a molecule (47% to 57% of the mean size). Their spread doesn't show this error, and how it's shared among the steps is unknown.", "That check is of clean faces. Among spectators only two values were checked, water's binding among O on Ru and CO's barrier to burning among O on Rh (with 0.44 of a layer, against the measured 0.5), and the mean absolute error was 0.18 eV (20% of the mean size) in rev-vdW-DF2, 0.33 (37%) in r²SCAN+rVV10, 0.18 (21%) in optB88-vdW and 0.27 (30%) in RPBE. These are too few for a pass.", "A lower arrangement may exist. A fragment that is no step's reactant has seldom had such a start.", "Of 161 random states and tops on covered faces, a search twice as long from another seed found one lower by over 0.1 eV for 29 (18%), by 1.12 eV at most, and only a higher one for 25. It found one for 1 of the 2 that had none.", "In 14 random cases with no spin in the narrower cells, VASP's r²SCAN+rVV10 gave the saddles' heights over their two ends within 0.008 eV of this program's on average (1.0% of their mean size), and 0.04 eV at worst."], "outcome": "The top is a saddle that was converged on DFT's forces, with a negative curvature along its mode. DFT relaxations from its two sides gave the structures before and after it. Those could stop at 0.05 eV/Å, so either may be a shelf and no true minimum.", "top_above_the_reactants_eV": {"covered": {"rev-vdW-DF2": 0.01, "r²SCAN+rVV10": 0.0, "optB88-vdW": 0.0, "RPBE": -0.05, "range": "0.06 eV, of values near zero (0.01 eV without RPBE)"}}, "top_above_the_free_molecule_eV": {"covered": {"r²SCAN+rVV10": -3.86, "optB88-vdW": -4.19, "RPBE": -2.23, "signs": "agree"}, "clean": {"rev-vdW-DF2": -2.88, "r²SCAN+rVV10": -3.05, "optB88-vdW": -2.86, "RPBE": -1.06}}, "top_above_the_products_eV": {"covered": {"r²SCAN+rVV10": 1.46, "optB88-vdW": 1.27, "RPBE": 1.29}, "clean": {"rev-vdW-DF2": 0.45, "r²SCAN+rVV10": 0.49, "optB88-vdW": 0.42, "RPBE": 0.53}}, "reaction_energy_eV": {"covered": {"r²SCAN+rVV10": -1.46, "optB88-vdW": -1.26, "RPBE": -1.34, "signs": "agree"}}, "rise_of_the_top_from_the_clean_face_eV": {"r²SCAN+rVV10": -0.81, "optB88-vdW": -1.32, "RPBE": -1.17, "signs": "agree"}, "rates": {"about": "By transition-state theory, at kT/h over the highest in free energy of the top and the two sides, with no tunnelling, diffusion or count of equivalent paths. Where two fragments meet, a constant is per site, and is to be multiplied by both coverages. The adsorbate's atoms vibrate harmonically on a rigid slab, with imaginary modes and those under 50 cm⁻¹ raised to that, which understates the entropy of what is loosely bound. They leave out the layer's own vibrations and the entropy of its arrangements.", "°C": [200, 300, 400], "forward": {"rev-vdW-DF2_zero_point_change_to_the_top_eV": 0.0, "rev-vdW-DF2_prefactor_over_the_top_at_300_°C_per_s": "1.6e+12", "log10_rate_constant_per_s": {"rev-vdW-DF2": [12.1, 12.1, 12.1], "r²SCAN+rVV10": [12.3, 12.3, 12.3], "optB88-vdW": [12.2, 12.2, 12.2], "RPBE": [12.8, 12.7, 12.6], "range": [0.7, 0.6, 0.5], "range_without_RPBE": [0.2, 0.2, 0.2]}}, "backward": {"rev-vdW-DF2_zero_point_change_to_the_top_eV": 0.0, "rev-vdW-DF2_prefactor_over_the_top_at_300_°C_per_s": "8.2e+11", "log10_rate_constant_per_s": {"rev-vdW-DF2": [0.0, 2.1, 3.5], "r²SCAN+rVV10": [-3.7, -0.9, 1.0], "optB88-vdW": [-1.6, 0.8, 2.4], "RPBE": [-1.9, 0.5, 2.2], "range": [3.7, 3.0, 2.5], "range_without_RPBE": [3.7, 3.0, 2.5]}}, "from_the_gas": {"about": "Of an ideal gas that is trapped at every collision, and then either leaves or takes this step, on 15 sites a nm².", "collisions_per_site_and_s_at_10_Pa": [4800.0, 4300.0, 4000.0], "log10_chance_per_collision": {"rev-vdW-DF2": [0.0, 0.0, 0.0], "r²SCAN+rVV10": [0.0, 0.0, 0.0], "optB88-vdW": [0.0, 0.0, 0.0], "RPBE": [0.0, 0.0, 0.0], "range": [0.0, 0.0, 0.0], "range_without_RPBE": [0.0, 0.0, 0.0]}}}, "in_rev-vdW-DF2": {"apart": {"MoO2Br2*": "Mo to 4 Si; Br to 1 Si; O to 1 Si (×2)", "MoO2Br*": "Mo to 5 Si; O to 1 Si (×2)", "Br*": "Br to 1 Si"}, "along_the_path": {"before": {"eV_against_the_top_on_the_structures_mesh": -0.01, "parting_Mo1–Br3_Å": 2.93, "bonded": "Mo to 4 Si; Br to 1 Si; O to 1 Si (×2)"}, "top": {"eV_against_the_top_on_the_structures_mesh": 0.0, "parting_Mo1–Br3_Å": 3.33, "bonded": "Mo to 4 Si; Br to 1 Si; O to 1 Si (×2)"}, "after": {"eV_against_the_top_on_the_structures_mesh": -0.07, "parting_Mo1–Br3_Å": 4.37, "bonded": "Mo to 4 Si; Br to 1 Si; O to 1 Si (×2)"}}, "at_the_top": {"bonds_to_the_slab_Å": {"Mo1–Si(l)": [2.55, 2.59, 2.84, 3.11], "Br3–Si(l)": [2.29], "O4–Si(l)": [1.66], "O5–Si(l)": [1.72]}, "own_bonds_Å": {"Mo1–Br2": 2.49, "Mo1–O4": 1.9, "Mo1–O5": 1.94}, "bader_charge_e": -2.22, "bader_charges_e": {"Mo1": 1.39, "Br2": -0.44, "Br3": -0.6, "O4": -1.28, "O5": -1.29}, "work_function_eV": {"the_layer_alone": 4.52, "with_it": 4.8}, "wavenumbers_cm-1": "19i 39 56 87 103 122 147 183 192 221 254 473 499 514 674", "structure_Å": "Mo1 0.00 0.00 4.05; Br2 -2.10 -0.28 5.35; Br3 -0.60 2.85 5.66; O4 0.16 -1.89 4.00; O5 1.83 0.49 4.46; Si(l) -1.81 0.26 2.20; Si(l) 0.60 -2.70 2.61; Si(l) 0.51 -0.16 1.55; Si(l) 0.83 2.20 2.45; Si(l) -0.87 3.45 3.47; Si(l) 2.89 1.29 3.36"}}, "notes": ["Where a top lies below the reactants or the products, the barrier is only the rise to the higher of those."], "doubts": ["Some of these results are doubtful; see the notes after them."], "notes_on_the_results": {"doubts": ["MoO2Br2* moves distant atoms of the slab or the layer by up to 1.34 Å, so its energy may include a change of the face itself.", "In rev-vdW-DF2 2 of 3 starts of MoO2Br2* didn't stay as they were. The lowest of those moved an atom of the surface by 2.1 Å, 0.06 eV below the given state, which may be short-lived.", "MoO2Br* moves distant atoms of the slab or the layer by up to 0.44 Å, so its energy may include a change of the face itself.", "In rev-vdW-DF2 2 of 5 starts of MoO2Br* didn't stay as they were. The lowest of those moved an atom of the surface by 1.6 Å, 0.19 eV below the given state, which may be short-lived.", "Br* moves an atom of the slab or the layer by 1.59 Å, so it doesn't simply lie on the face as that was cut.", "In rev-vdW-DF2 1 of 5 starts of Br* didn't stay as they were. The lowest of those moved an atom of the surface by 1.6 Å, 0.24 eV above the given state.", "The top moves distant atoms of the slab or the layer by up to 1.34 Å, so its energy may include a change of the face itself.", "The layer itself may not last. In rev-vdW-DF2 a structure of it in which a copy rose out of contact with the slab lay 0.97 eV lower, and was set aside.", "In rev-vdW-DF2 the minimum just after the top is shallow, and lies about 1.04 eV above the products' own states. The way on from there wasn't followed, so the barrier may be too low."]}, "run_times": ["a search for a fragment's layers with the learned potential PET-MAD (104 atoms): 2,033 s on 16 vCPUs (AMD EPYC).", "anneals by molecular dynamics, and relaxations with a learned potential, and not DFT (100 atoms): 120 s on one shared H100.", "relaxations with a learned potential, and not DFT (100 atoms): 1 s on one shared H100.", "rev-vdW-DF2 relaxation of a slab in our DFT code, 4 runs (100 atoms): 78 to 248 s each on 16 vCPUs (AMD EPYC, Intel Xeon).", "rev-vdW-DF2 single point on a slab in our DFT code, with a search for lower electronic states, 4 runs (100 to 105 atoms): 25 to 329 s each on 16 vCPUs (AMD EPYC).", "a search for a fragment's poses with the learned potential PET-MAD (105 atoms): 1,874 s on 16 vCPUs (AMD EPYC).", "a search for a step's saddles with the learned potential PET-MAD, 2 runs (105 atoms): 1,749 to 1,933 s each on 16 vCPUs (Intel Xeon).", "rev-vdW-DF2 search for a saddle and its ends in our DFT code, with the learned potential PET-MAD choosing the steps, 4 runs (105 atoms): 1,580 to 6,238 s each on 16 vCPUs (AMD EPYC, Intel Xeon).", "r²SCAN+rVV10 single point on a slab in our DFT code, with a search for lower electronic states, 2 runs (100 to 105 atoms): 183 to 411 s each on 16 vCPUs (AMD EPYC, Intel Xeon).", "optB88-vdW single point on a slab in our DFT code, with a search for lower electronic states, 2 runs (100 to 105 atoms): 71 to 169 s each on 16 vCPUs (AMD EPYC).", "RPBE single point on a slab in our DFT code, with a search for lower electronic states, 2 runs (100 to 105 atoms): 42 to 55 s each on 16 vCPUs (AMD EPYC, Intel Xeon).", "rev-vdW-DF2 relaxation of a held top in our DFT code, with the learned potential PET-MAD choosing the steps (105 atoms): 314 s on 16 vCPUs (AMD EPYC).", "rev-vdW-DF2 force constants of an adsorbate by finite differences in our DFT code (105 atoms): 689 s on 16 vCPUs (Intel Xeon)."]}